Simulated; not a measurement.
{"formula": "Zr2V2C3", "space_group": "C2/m", "property": "relaxed structure and formation energy", "method": {"name": "r²SCAN", "program": "dft", "known_error": "On alloys and other crystals with few anions or none in our tests, it missed measured formation enthalpies by 0.05 eV per atom and volumes by 1.5% on average. Its competing phases and elements may have used any of our builds. Put on one zero, their energies agreed within 0.13 meV per atom in nine of ten, but about one magnetic run in fifty ended in another state."}, "notes": ["A learned potential took the relaxation's first steps, and DFT finished it. No distortion of lower symmetry was looked for, except any that an order of spins or orbitals brings, so the crystal may be unstable against one.", "The hull is built from a list of measured and predicted phases of these elements, in the same method. Most of those were relaxed by a learned potential and then loosely by DFT, which in a few left the potential's cell as it was.", "In our tests the cohesive energies of 22 transition metals missed by 0.4 eV per atom on average, and a compound carries its elements' errors in proportion.", "The states at the Fermi level are averaged over about 0.1 eV.", "A label such as C1 counts that element's sites, in the structure's order.", "The formation energy is relative to ω-Zr (lower in r²SCAN than its usual form), bcc V and graphite."], "values": {"formation_energy_eV_per_atom": -0.736, "energy_above_hull_meV_per_atom": 82, "cohesive_energy_eV_per_atom": 6.96, "band_gap_eV": 0.0, "states_at_fermi_level_per_eV_per_atom": 0.45, "unenhanced_sommerfeld_coefficient_mJ_per_K2_per_mol_of_atoms": 1.06, "density_g_per_cm3": 6.11, "volume_Å3_per_atom": 12.44, "magnetic_order": "none", "dimensions_of_bonding": 3, "is_polar": false, "nearest_neighbours_Å": {"V–C": 1.99, "Zr–C": 2.26}, "neighbours": {"Zr": "5 C (1 at 2.26, 2 at 2.34 and 2 at 2.39 Å), 7 V at 2.98 to 3.23 Å and 6 Zr at 3.21 to 3.76 Å", "V": "4 C (1 at 1.99 and 3 at 2.02 Å), 4 V (2 at 2.76 and 2 at 3.21 Å) and 7 Zr at 2.98 to 3.23 Å", "C1": "2 V at 1.99 Å (180° apart) and 4 Zr at 2.34 Å", "C2": "3 V at 2.02 Å and 3 Zr (1 at 2.26 and 2 at 2.39 Å)"}, "lowest_mixture_of_other_formulas": [{"formula": "ZrC", "space_group": "Fm-3m", "share_of_atoms": 0.571, "formation_energy_eV_per_atom": -1.003, "structure_is_from": "the Materials Project"}, {"formula": "V2C", "space_group": "Pnma", "share_of_atoms": 0.429, "formation_energy_eV_per_atom": -0.572, "structure_is_by_analogy": true}], "energy_above_that_mixture_meV_per_atom": 82}, "structure": {"cell": {"a": 10.892, "b": 3.213, "c": 5.299, "beta": 110.07}, "sites": [["Zr", "4i", 0.3818, 0, 0.6889], ["V", "4i", 0.1468, 0, 0.8562], ["C", "2a", 0, 0, 0], ["C", "4i", 0.2669, 0, 0.2441]], "relaxed_in": "r²SCAN", "before_relaxation": {"source": "a calculated one from the Open Quantum Materials Database", "space_group": "C2/m", "cell": {"a": 10.9, "b": 3.22, "c": 5.322, "beta": 110.09}, "sites": [["Zr", "4i", 0.3822, 0, 0.6893], ["V", "4i", 0.147, 0, 0.8561], ["C", "2a", 0, 0, 0], ["C", "4i", 0.2665, 0, 0.2448]]}}, "notes_on_the_results": {"notes": ["Through its 5 C, Zr shares edges with 5 Zr and 3 V, and corners with 2 Zr (Zr–C–Zr 180°) and 7 V. Through its 4 C, V shares edges with 3 Zr and 2 V, and corners with 7 Zr and 3 V (V–C–V 105 to 180°).", "Another structure of this formula, one from Alexandria in space group C2/m too but with its atoms arranged differently, lies 78 meV per atom below the crystal. That structure has a formation energy of −0.814 eV per atom and 12.4 Å³ per atom, and is listed with 7 atoms in its primitive cell. On its own mesh of k-points, that structure's gap is zero in r²SCAN.", "The V₂C in the mixture lies 9 meV per atom below a measured form, which is in space group Pbcn (COD 1533881).", "No lower state came from starting with parallel or opposed spins. The first, coarse run had moments, which died in the relaxation."]}, "run_times": {"relaxation_and_ground_state": ["The learned potential PET-OMat, first guess at the structure, which DFT may not use (7 atoms): 15 s on 4 vCPUs (AMD EPYC).", "r²SCAN single point, 8 runs (7 atoms): from 10 s (120 k-points, spin-polarised) to 22 s (432 k-points, spin-polarised, light settings) on 4 vCPUs (AMD EPYC), summing to 1.9 min.", "r²SCAN single point, 4 runs (14 atoms, 216 k-points, spin-polarised, light settings): 11 to 22 s each on 16 vCPUs, summing to 61 s.", "r²SCAN relaxation, 2 runs (7 atoms, 432 k-points, spin-polarised, 5 steps): 11 to 14 s each on 16 vCPUs (AMD EPYC).", "r²SCAN single point with band energies (7 atoms, 560 k-points, bands at 719 k-points): 10 s on 16 vCPUs (AMD EPYC).", "Together these used 34 vCPU-minutes."]}}